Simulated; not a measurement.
{"formula": "SrCeInBr6", "space_group": "P-31c", "property": "orbital make-up of the electronic states", "method": {"name": "r²SCAN+U (U = 1 eV on Ce), with Löwdin's projections of the states", "program": "dft", "known_error": "We haven't tested it with a U on an f shell, and without a U another choice of orbitals often changes a share by 10 to 60% of itself, and typically moves a centre by 0.1 eV, or by 0.3 for an early metal's d and 0.7 for a metal's p."}, "notes": ["The DFT code projects the states on free atoms' orbitals, made orthogonal by Löwdin's method, and our own script averages over energy, so counts and shares are approximate.", "A shell's centre is the mean energy of the middle 80% of its filled states, over all its element's atoms, and its marks are the means around their 10% and 90% points. Its count includes its share of the bonds, so a formally empty shell has one too.", "Energies are from the valence-band top, and states are counted down to −12 eV, or −17 for Ce 5d, In 5s, In 5p and Br 4p. A shell may have gaps between its marks, so its centre is a mean and needn't be a level. Weight in a distant band can pull a mark far out, and the centre too.", "The U lowers the filled states of the shell that it acts on and raises the empty ones, so these figures depend on its size.", "The shares of the highest filled and the lowest empty state are means over any states that are degenerate with them. Those within 0.3 eV can differ, since a flatter band nearby can outweigh that state.", "The rest of the states lies in shells that aren't named, such as most elements' outer s, or in no orbital, as between the atoms. Most metals' empty p shells aren't projected on, so their neighbours' counts and shares take in part of that weight.", "The empty d shell of Sr is projected on for the shares, and not for the counts.", "The d shells of Sr and Ce are wide enough to take in part of the neighbours' states, so their weight in the filled states can be too high.", "These states are calculated without spin–orbit coupling, which would split Br 4p, Ce 4f and In 5p.", "The remaining notes are on the crystal's structure and ground state.", "In our tests on UO₂, CeO₂ and CeF₃, the gap in r²SCAN+U was about 1 to 3 eV too narrow (against the measured gaps in Chen and Kaltsoyannis, J. Phys. Chem. C 126, 11426, 2022; Lukens et al., Chemical Science, 2023; and Itoh et al., Journal of Luminescence, 2009).", "r²SCAN+U can choose the wrong magnetic order, or give one to a crystal that really has none."], "caution": "The crystal's structure or ground state is in some doubt; see the notes after the results.", "values": {"filled_shells": {"Ce 5d": {"electrons_per_atom": 1.6, "centre_eV": null, "lower_mark_eV": null, "upper_mark_eV": -2.0}, "Ce 4f": {"electrons_per_atom": 1.2, "centre_eV": -0.13, "lower_mark_eV": -1.7, "upper_mark_eV": 0.0}, "In 5s": {"electrons_per_atom": 2.0, "centre_eV": -2.38, "lower_mark_eV": -4.2, "upper_mark_eV": -0.5}, "In 5p": {"electrons_per_atom": 0.7, "centre_eV": null, "lower_mark_eV": null, "upper_mark_eV": -2.1}, "Br 4p": {"electrons_per_atom": 5.5, "centre_eV": -2.31, "lower_mark_eV": -3.2, "upper_mark_eV": -1.6}}, "shares_within_0.3_eV_of_the_valence_band_top_percent": {"Ce 4f": 97, "Br 4p": 1, "In 5s": 1}, "shares_within_0.3_eV_of_the_conduction_band_bottom_percent": {"Ce 4f": 96, "Br 4p": 3, "the rest": 1}, "shares_of_the_highest_filled_state_percent": {"Ce 4f": 95, "Br 4p": 3, "In 5s": 2}, "shares_of_the_lowest_empty_state_percent": {"Ce 4f": 96, "Br 4p": 2, "In 5p": 1, "Sr 4d": 1, "the rest": 1}, "other_spins_edge_below_the_valence_band_top_eV": 0.2, "other_spins_edge_above_the_conduction_band_bottom_eV": 0.85, "top_and_bottom_have_opposite_spins": false}, "structure": {"cell": {"a": 7.782, "c": 13.687}, "sites": [["Sr", "2c", "1/3", "2/3", 0.25], ["Ce", "2d", "2/3", "1/3", 0.25], ["In", "2b", 0, 0, 0], ["Br", "12i", 0.0123, 0.3677, 0.6291]], "relaxed_in": "r²SCAN+U (U = 1 eV on Ce)", "starting_structure": "a calculated one from the Alexandria database"}, "ground_state": {"method": "r²SCAN+U", "program": "dft", "energy_above_hull_meV_per_atom": 38, "magnetic_order": "ferromagnetic", "kind_of_order_is_decided_in_this_method": false}, "notes_on_the_results": {"notes": ["Part of Ce 5d lies far down, among the s bands, which pull its lower mark down to −13.6 eV, and can pull its centre too, which comes out at −3.77 eV, so neither is given as a value.", "Part of In 5p lies far down, among the s bands, which pull its lower mark down to −14.3 eV, and can pull its centre too, which comes out at −4.38 eV, so neither is given as a value.", "The remaining notes are on the crystal's structure and ground state.", "The magnetic order is undecided, since the lowest states are too close to rank with confidence. The spins lie 7.8 Å or more apart and hardly couple, so they would be paramagnetic at all but the lowest temperatures.", "The electrons with a U may settle in several states, and this is the lowest that a search found in this cell."]}, "run_times": {"this_property": ["r²SCAN+U single point with density of states, 2 runs (18 atoms, 48 k-points, 324-point k-mesh for the density of states, spin-polarised): 1.9 to 2.3 min each on 16 vCPUs (Intel Xeon).", "Of these, the runs added for the analysis of the shells (methods run: r²SCAN+U) used 30 vCPU-minutes.", "Of these, the runs added for the analysis of the band edges (methods run: r²SCAN+U) used 37 vCPU-minutes.", "A calculation may also rest on runs that weren't added for it."]}}